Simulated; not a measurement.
{"formula": "CrAu12Zn3", "space_group": "P4/mmm", "property": "electric field gradients and quadrupole couplings", "method": {"name": "r²SCAN", "program": "dft", "known_error": "These runs use the DFT code's usual PAW data, as the ground state did."}, "notes": ["The gradients are for atoms at rest. Vzz is the tensor's principal value of largest size. A coupling is the size of eQVzz/h, for the isotope's tabulated quadrupole moment Q (Stone, IAEA, INDC(NDS)-0833, 2021). A site's number counts its element's sites in the structure's order.", "Spin–orbit coupling is left out, which can move the gradients at and beside Au. In our tests it moved some heavy elements' by next to nothing, and Bi's in Bi₂Se₃ by over half.", "The gradients are those of the magnetic state, whose order, uneven filling of the orbitals or slight distortion can give a site a gradient or an asymmetry that the structure's symmetry forbids. Where it makes a site's atoms differ, the largest is given. An NQR line leaves out the hyperfine field of that order, which would split it.", "The remaining notes are on the crystal's structure and ground state.", "r²SCAN puts the magnetic metals Cr, Fe and Co too low in energy beside many of their compounds, so one that has been made can seem unstable, most of all where that element is among its competing phases.", "r²SCAN can give a metal moments that are too large, or that the real one lacks, and can choose the wrong order."], "caution": "Some of these results are doubtful; see the notes after them.", "values": {"sites": {"Cr": {"Vzz_1e21_V_per_m2": -0.03}, "Au1": {"Vzz_1e21_V_per_m2": -3.23, "asymmetry": 0.0, "Vzz_axis": "along c", "isotope": "197Au", "quadrupole_coupling_size_MHz": 42.7, "highest_NQR_line_MHz": 21.4}, "Au2": {"Vzz_1e21_V_per_m2": -9.43, "asymmetry": 0.0, "Vzz_axis": "along c", "isotope": "197Au", "quadrupole_coupling_size_MHz": 125, "highest_NQR_line_MHz": 62.4}, "Au3": {"Vzz_1e21_V_per_m2": -9.03, "asymmetry": 0.0, "Vzz_axis": "along c", "isotope": "197Au", "quadrupole_coupling_size_MHz": 119, "highest_NQR_line_MHz": 59.7}, "Au4": {"Vzz_1e21_V_per_m2": -5.74, "asymmetry": 0.11, "Vzz_axis": "at right angles to c", "isotope": "197Au", "quadrupole_coupling_size_MHz": 76.0, "highest_NQR_line_MHz": 38.1}, "Au5": {"Vzz_1e21_V_per_m2": -8.97, "asymmetry": 0.0, "Vzz_axis": "at right angles to c", "isotope": "197Au", "quadrupole_coupling_size_MHz": 119, "highest_NQR_line_MHz": 59.3}, "Zn1": {"Vzz_1e21_V_per_m2": -0.06, "asymmetry": 0.0, "isotope": "67Zn", "quadrupole_coupling_size_MHz": 0.191, "highest_NQR_line_MHz": 0.057}, "Zn2": {"Vzz_1e21_V_per_m2": -0.14, "asymmetry": 0.0, "isotope": "67Zn", "quadrupole_coupling_size_MHz": 0.413, "highest_NQR_line_MHz": 0.124}}}, "structure": {"cell": {"a": 4.06, "c": 16.272}, "sites": [["Cr", "1a", 0, 0, 0], ["Au", "1c", 0.5, 0.5, 0], ["Au", "1d", 0.5, 0.5, 0.5], ["Au", "2h", 0.5, 0.5, 0.2515], ["Au", "4i", 0, 0.5, 0.1266], ["Au", "4i", 0, 0.5, 0.3756], ["Zn", "1b", 0, 0, 0.5], ["Zn", "2g", 0, 0, 0.25]], "relaxed_in": "r²SCAN", "starting_structure": "a calculated one from the Alexandria database"}, "ground_state": {"method": "r²SCAN", "program": "dft", "energy_above_hull_meV_per_atom": 31, "magnetic_order": "ferromagnetic", "kind_of_order_is_decided_in_this_method": false}, "notes_on_the_results": {"notes": ["At Au4, a coarser mesh of k-points changes the gradient by 7%.", "By Löwdin's projections in the DFT code, Au2's d orbitals hold 9.78 electrons, and dxy + dx²−y² − (dxz + dyz)/2 − dz² is +0.01, with z along the axis of Vzz; Au3's d orbitals hold 9.78 electrons, and dxy + dx²−y² − (dxz + dyz)/2 − dz² is +0.01, with z along the axis of Vzz; Au5's d orbitals hold 9.78 electrons, and dxy + dx²−y² − (dxz + dyz)/2 − dz² is +0.01, with z along the axis of Vzz. These counts move charge from anions to cations, so they compare only between sites with like neighbours, and to about 0.03 electron. A positive imbalance makes Vzz more positive, but uneven p orbitals, which aren't counted, often outweigh it.", "The gradient at Au1, Au2, Au3, Au4 and Au5 is less sure than the known error says. Those of linear gold(I) were 11 to 38% too small, and those of square-planar gold(III) up to 1.9 mm/s off, most of all where the measured one is near zero.", "At Cr, Zn1 and Zn2, a coarser mesh of k-points may change the gradient by up to a quarter, or by 0.04 × 10²¹ V/m² where it is small.", "At Cr the asymmetry comes out as 0.00, and 53Cr's coupling and highest NQR line as 0.101 and 0.05 MHz. Only Vzz is given as a value, and it shows only that the gradient is near zero, since in a metal so small a one may be mostly the k-mesh's noise.", "The remaining notes are on the crystal's structure and ground state.", "The magnetic order is undecided, since the lowest states are too close to rank with confidence."]}, "run_times": {"this_property": ["r²SCAN single point with electric field gradients (16 atoms, 676 k-points, spin-polarised): 46 s on 16 vCPUs (AMD EPYC).", "r²SCAN single point with electric field gradients on a coarser k-mesh as a check (16 atoms, 324 k-points, spin-polarised): 1.7 min on 4 vCPUs (Intel Xeon).", "r²SCAN single point (16 atoms, 1,024 k-points, spin-polarised): 2.6 min on 16 vCPUs (Intel Xeon).", "Together these used 60 vCPU-minutes."]}}